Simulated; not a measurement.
{"material": "amorphous Al₅₁Hf₂₆Si₂₃ oxynitride with 30% N", "family": "amorphous high-κ oxides", "design": {"base": "Al", "second": "Si", "second_percent": 23, "third": "Hf", "third_percent": 26, "fourth": null, "fourth_percent": 0, "nitrogen": 30}, "nominal_atomic_percent": {"Al": 20.26, "Hf": 10.33, "N": 18.08, "O": 42.19, "Si": 9.14}, "method": "One cell of this glass, which learned potentials quenched from the melt and DFT then relaxed. One cell's values scatter about the glass's. Springs kept the hot anions from pairing. So fast a quench leaves more disorder than a real glass has, and the composition may really crystallise or unmix. VASP then calculated the cells in r²SCAN+rVV10 at one k-point, without spin. A cell counts as relaxed if no force is over 0.15 eV/Å. A learned potential proposes how the ions follow a strain or a field, and directions in which it slides are pinned. That can leave one cell's modulus a fifth too high. The moduli are Voigt's averages, an upper bound. Neighbours are counted within 1.32 times the cation's usual distance to its three nearest anions, and their means are over the cations. The mean bond length averages each kind of bond's median. The formation energy is from the elements' crystals and molecules, whose runs had their own cutoff and k-meshes, with no correction. The electrons' responses are plain r²SCAN's. The spectrum is of independent electrons on a finer mesh, with the empty bands raised by HSE06's shift. Tauc's line is fitted where α is 30,000 to 200,000 per cm, and no gap is given where it ends well below the cells' lowest transitions. The index is at 633 nm, from ε∞ in a finite field, with that spectrum's dispersion.", "check_against_measurements": {"summary": "Against measurements on dense films and bulk glasses of oxides and oxynitrides, this method's mean error, and its root-mean-square error in a change, were: density 1% low and 5% (45 cases); Young's modulus 18% low and 21% (29 cases); index 1% high and 3% (34 cases); dielectric constant κ 3% low and 37% (76 cases); Tauc gap 13% low and 23% (31 cases, and 1 with no value). Over amorphous materials of all sorts, they were 1% high and 2% for 50 bond lengths, and 1% high and 13% for 53 coordination numbers. No formation energy or thermal conductivity was compared.", "properties": {"density": {"bar": "met", "least_change_taken_as_resolved": "12%"}, "Young's modulus": {"bar": "missed, with an error in a change of 21% (23% among films), against a bar of 11% and 64% for predicting no change", "least_change_taken_as_resolved": "26%"}, "refractive index": {"bar": "missed, with an error in a change of 4.1% among films, against a bar of 3.5% and 19% for predicting no change", "least_change_taken_as_resolved": "7%"}, "dielectric constant κ": {"bar": "missed, with an error in a change of 37% (45% among films), against a bar of 15% and 90% for predicting no change", "least_change_taken_as_resolved": "57%"}, "Tauc gap": {"bar": "missed, with an error in a change of 23%, against a bar of 9% and 39% for predicting no change", "least_change_taken_as_resolved": "26%"}, "mean bond length": {"bar": "missed, with an error in a change of 2.7% among films, against a bar of 2% and 22% for predicting no change", "least_change_taken_as_resolved": "4%"}, "mean coordination number": {"bar": "missed, with an error in a change of 13% (15% among films), against a bar of 10% and 69% for predicting no change", "least_change_taken_as_resolved": "17%"}}}, "atoms_in_the_cell": {"Al": 19, "Hf": 10, "N": 17, "O": 41, "Si": 9}, "density_g_per_cm3": 5.18, "youngs_modulus_gpa": 168.653, "mean_coordination": 4.842, "mean_bond_length_angstrom": 1.912, "formation_energy_ev_per_atom": -2.671, "bulk_modulus_gpa": 127.139, "shear_modulus_gpa": 65.936, "failures": [], "structure_from_the_learned_potential": {"cubic_cell_side_angstrom": 10.359, "positions_angstrom": {"Al": [[2.861, 5.955, 6.693], [0.507, 9.678, 6.489], [3.303, 2.917, 6.531], [2.209, 3.625, 4.343], [5.785, 5.146, 0.584], [2.078, 8.0, 4.186], [9.661, 7.392, 5.23], [1.253, 1.53, 0.612], [8.182, 10.035, 5.83], [2.58, 0.505, 4.53], [10.097, 5.29, 3.708], [8.571, 4.672, 6.376], [5.19, 1.281, 4.754], [1.844, 9.155, 1.202], [6.903, 2.756, 9.442], [7.547, 7.244, 10.123], [0.663, 6.869, 0.825], [10.205, 6.848, 8.221], [3.556, 9.084, 6.644]], "Hf": [[3.889, 7.435, 9.432], [8.08, 2.516, 3.278], [10.097, 10.007, 3.204], [9.358, 1.682, 8.06], [4.819, 8.482, 1.912], [4.678, 1.987, 1.952], [3.771, 3.219, 9.631], [0.642, 4.194, 8.471], [7.159, 0.26, 0.947], [9.075, 4.205, 0.786]], "N": [[7.672, 9.333, 7.501], [6.501, 7.001, 8.644], [4.773, 9.148, 8.115], [1.938, 2.04, 5.465], [2.939, 8.424, 2.59], [4.198, 6.118, 7.918], [9.653, 0.779, 6.166], [5.017, 2.454, 6.117], [1.223, 9.605, 4.692], [6.713, 4.747, 6.806], [10.005, 3.296, 6.81], [0.401, 3.089, 1.12], [5.693, 4.24, 9.296], [3.524, 1.28, 8.6], [0.871, 1.967, 8.975], [4.175, 9.97, 5.176], [5.72, 1.325, 10.062]], "O": [[5.463, 0.064, 2.1], [8.756, 4.371, 2.822], [2.901, 7.571, 5.81], [5.902, 7.989, 6.076], [7.225, 2.181, 7.711], [7.604, 2.657, 1.119], [6.98, 8.649, 0.669], [10.247, 7.972, 6.78], [10.219, 9.98, 8.244], [0.5, 3.921, 4.473], [3.005, 2.024, 0.79], [8.742, 3.313, 9.35], [4.857, 6.699, 0.689], [8.466, 0.32, 9.724], [2.088, 9.867, 7.382], [8.344, 0.492, 2.521], [2.038, 7.616, 10.341], [2.392, 4.569, 0.082], [9.917, 1.723, 3.922], [1.191, 0.392, 2.039], [9.268, 5.507, 7.751], [8.933, 5.819, 5.037], [7.482, 5.739, 0.679], [4.945, 3.84, 1.331], [3.676, 1.56, 3.617], [2.679, 3.716, 7.982], [5.806, 8.134, 3.577], [0.186, 8.39, 1.688], [2.634, 3.968, 2.721], [10.259, 5.773, 9.979], [0.668, 6.858, 4.209], [1.418, 6.03, 7.777], [6.108, 2.19, 3.462], [9.109, 7.924, 9.401], [1.683, 10.251, 10.107], [6.638, 0.008, 5.002], [3.033, 4.556, 5.59], [0.662, 5.523, 2.011], [8.878, 8.859, 4.627], [4.143, 9.395, 0.087], [7.739, 3.047, 5.28]], "Si": [[5.606, 9.039, 4.865], [8.813, 9.405, 8.746], [1.63, 4.19, 1.492], [6.275, 8.36, 7.626], [0.151, 2.292, 5.437], [1.942, 0.646, 8.66], [4.633, 0.18, 9.279], [5.821, 5.484, 8.033], [6.523, 3.1, 6.455]]}}, "structure_relaxed_by_dft": {"cubic_cell_side_angstrom": 10.336, "positions_angstrom": {"Al": [[2.857, 5.919, 6.681], [0.506, 9.653, 6.467], [3.29, 2.88, 6.543], [2.239, 3.59, 4.333], [5.773, 5.141, 0.596], [2.072, 7.965, 4.169], [9.635, 7.364, 5.217], [1.239, 1.534, 0.602], [8.169, 10.016, 5.813], [2.57, 0.497, 4.52], [10.078, 5.259, 3.709], [8.557, 4.654, 6.377], [5.179, 1.271, 4.731], [1.837, 9.146, 1.191], [6.905, 2.759, 9.467], [7.533, 7.229, 10.102], [0.643, 6.868, 0.827], [10.188, 6.835, 8.203], [3.552, 9.047, 6.615]], "Hf": [[3.868, 7.418, 9.407], [8.054, 2.503, 3.283], [10.069, 9.988, 3.19], [9.317, 1.674, 8.037], [4.8, 8.451, 1.904], [4.646, 1.984, 1.947], [3.773, 3.226, 9.613], [0.626, 4.174, 8.47], [7.124, 0.265, 0.958], [9.06, 4.215, 0.788]], "N": [[7.661, 9.335, 7.501], [6.498, 6.993, 8.618], [4.765, 9.141, 8.083], [1.933, 2.018, 5.472], [2.918, 8.4, 2.569], [4.198, 6.106, 7.896], [9.64, 0.776, 6.14], [5.004, 2.428, 6.112], [1.221, 9.574, 4.678], [6.701, 4.73, 6.782], [9.971, 3.298, 6.787], [0.404, 3.092, 1.112], [5.706, 4.249, 9.277], [3.507, 1.291, 8.568], [0.857, 1.973, 8.955], [4.175, 9.931, 5.135], [5.692, 1.329, 10.046]], "O": [[5.434, 0.058, 2.115], [8.734, 4.348, 2.826], [2.895, 7.538, 5.794], [5.911, 7.971, 6.056], [7.212, 2.181, 7.725], [7.583, 2.647, 1.081], [6.945, 8.638, 0.644], [10.218, 7.953, 6.764], [10.198, 9.971, 8.224], [0.525, 3.897, 4.461], [2.984, 2.031, 0.781], [8.763, 3.317, 9.332], [4.832, 6.679, 0.682], [8.455, 0.325, 9.732], [2.09, 9.838, 7.357], [8.317, 0.491, 2.523], [2.012, 7.608, 10.3], [2.394, 4.575, 0.078], [9.897, 1.724, 3.905], [1.189, 0.398, 2.034], [9.229, 5.507, 7.747], [8.915, 5.788, 5.029], [7.467, 5.735, 0.694], [4.935, 3.826, 1.316], [3.642, 1.578, 3.615], [2.664, 3.712, 7.972], [5.811, 8.095, 3.548], [0.17, 8.382, 1.687], [2.643, 3.985, 2.713], [10.232, 5.755, 9.965], [0.663, 6.832, 4.198], [1.417, 6.012, 7.763], [6.081, 2.186, 3.437], [9.1, 7.907, 9.393], [1.677, 10.232, 10.078], [6.631, 0.009, 4.977], [3.041, 4.527, 5.586], [0.646, 5.513, 2.006], [8.857, 8.833, 4.613], [4.13, 9.374, 0.084], [7.716, 3.001, 5.27]], "Si": [[5.607, 9.006, 4.835], [8.802, 9.391, 8.747], [1.631, 4.189, 1.489], [6.265, 8.353, 7.609], [0.156, 2.289, 5.426], [1.926, 0.652, 8.63], [4.616, 0.19, 9.247], [5.819, 5.481, 8.007], [6.502, 3.082, 6.45]]}}, "run_times": ["melt and quench on the learned potential PET-MAD-S 1.6 (with VASP's single points, to correct its pressure), 6 runs (96 to 101 atoms): 5,581 to 11,762 s each on 4 vCPUs (AMD EPYC).", "r²SCAN+rVV10 relaxation in VASP, 6 runs (96 to 101 atoms): 353 to 1,009 s each on 16 vCPUs (AMD EPYC).", "r²SCAN response to a field in VASP, 4 runs (98 to 101 atoms): 627 to 1,714 s each on 16 vCPUs (AMD EPYC, Intel Xeon).", "r²SCAN+rVV10 force constants in VASP, 4 runs (98 to 101 atoms): 381 to 1,516 s each on 16 vCPUs (AMD EPYC, Intel Xeon).", "r²SCAN+rVV10 elastic constants in VASP, 6 runs (96 to 101 atoms): 747 to 1,277 s each on 16 vCPUs (AMD EPYC).", "HSE06 levels in VASP, 4 runs (98 to 101 atoms): 144 to 280 s each on 16 vCPUs (AMD EPYC).", "r²SCAN optical spectrum in VASP, 4 runs (98 to 101 atoms): 583 to 911 s each on 16 vCPUs (AMD EPYC)."]}